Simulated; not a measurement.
{"formula": "Sn4GeSe6", "space_group": "Cc", "property": "relaxed structure and formation energy", "method": {"name": "r²SCAN+rVV10", "program": "dft"}, "notes": ["The values with spin–orbit coupling rest on a further run, with no atom moved. All the others leave it out.", "The hull is built from a list of measured and predicted phases of these elements, in the same method. Most of those were relaxed by a learned potential and then loosely by DFT, which in a few left the potential's cell as it was.", "A label such as Sn1 counts that element's sites, in the structure's order.", "The formation energy is relative to grey Sn, diamond Ge and trigonal Se.", "Our list of phases has no other structure of this formula, so none was compared."], "caution": "Some of these results are doubtful; see the notes after them.", "values": {"formation_energy_eV_per_atom": -0.32, "energy_above_hull_meV_per_atom": 110, "cohesive_energy_eV_per_atom": 3.42, "band_gap_eV": 0.8, "gap_is_direct": false, "least_direct_gap_eV": 0.86, "density_g_per_cm3": 5.05, "volume_Å3_per_atom": 30.54, "magnetic_order": "none", "formation_energy_with_spin_orbit_eV_per_atom": -0.313, "band_gap_with_spin_orbit_eV": 0.75, "least_direct_gap_with_spin_orbit_eV": 0.8, "dimensions_of_bonding": 3, "is_polar": true, "nearest_neighbours_Å": {"Ge–Se": 2.31, "Sn–Se": 2.67}, "neighbours": {"Sn1": "3 Se (1 at 2.67, 1 at 2.77 and 1 at 2.81 Å) [SnSe₃ trigonal pyramid]", "Sn2": "5 Se at 2.80 to 3.41 Å", "Sn3": "6 Se at 2.78 to 3.33 Å", "Sn4": "4 Se at 2.72 to 3.11 Å [SnSe₄, with angles of 74 to 146°; 1 more Se at 3.49 Å]", "Ge": "4 Se at 2.31 to 2.42 Å [GeSe₄ tetrahedron, angles 102 to 119°]", "Se1": "4 Sn at 2.77 to 2.96 Å", "Se2 and Se5": "1 Ge at 2.35 to 2.42 Å and 3 Sn (2 at 2.79 to 2.81 and 1 at 3.25 to 3.41 Å)", "Se3": "4 Sn at 2.67 to 3.21 Å", "Se4": "1 Ge at 2.31 Å and 2 Sn at 2.72 and 3.33 Å", "Se6": "1 Ge at 2.37 Å and 2 Sn at 2.93 and 3.01 Å"}, "shortest_distances_of_other_pairs_Å": {"Sn–Ge": 3.6, "Sn–Sn": 3.61}, "lowest_mixture_of_other_formulas": [{"formula": "SnSe", "space_group": "Pnma", "share_of_atoms": 0.727, "formation_energy_eV_per_atom": -0.478, "structure_is_from": "the Materials Project"}, {"formula": "GeSe2", "space_group": "I-42d", "share_of_atoms": 0.273, "formation_energy_eV_per_atom": -0.301, "structure_is_from": "the Materials Project"}], "energy_above_that_mixture_meV_per_atom": 110}, "structure": {"cell": {"a": 17.235, "b": 7.024, "c": 13.089, "beta": 121.99}, "sites": [["Sn", "4a", 0, 0.0887, 0], ["Sn", "4a", 0.0021, 0.3666, 0.2712], ["Sn", "4a", 0.1756, 0.1656, 0.7965], ["Sn", "4a", 0.3183, 0.2919, 0.1978], ["Ge", "4a", 0.2515, 0.2339, 0.5793], ["Se", "4a", 0.0197, 0.2426, 0.8204], ["Se", "4a", 0.0912, 0.25, 0.5125], ["Se", "4a", 0.146, 0.2043, 0.2083], ["Se", "4a", 0.2843, 0.4983, 0.5037], ["Se", "4a", 0.3055, 0.0321, 0.0262], ["Se", "4a", 0.3461, 0.2341, 0.792]], "relaxed_in": "r²SCAN+rVV10", "before_relaxation": {"source": "a calculated one from the Alexandria database", "space_group": "Cc", "cell": {"a": 16.71, "b": 7.418, "c": 13.894, "beta": 123.33}, "sites": [["Sn", "4a", 0, 0.0561, 0], ["Sn", "4a", 0.0458, 0.4014, 0.3167], ["Sn", "4a", 0.1876, 0.1598, 0.8052], ["Sn", "4a", 0.3213, 0.3104, 0.1865], ["Ge", "4a", 0.2715, 0.221, 0.5927], ["Se", "4a", 0.0283, 0.2189, 0.8376], ["Se", "4a", 0.1062, 0.2616, 0.536], ["Se", "4a", 0.1486, 0.1753, 0.2104], ["Se", "4a", 0.2887, 0.4744, 0.5009], ["Se", "4a", 0.3194, 0.0437, 0.0379], ["Se", "4a", 0.3716, 0.2276, 0.7969]]}}, "notes_on_the_results": {"notes": ["DFT reaches this structure both by itself and after a learned potential has taken the relaxation's first steps. No distortion of lower symmetry was looked for, except any that an order of spins or orbitals brings, so the crystal may be unstable against one.", "The crystal's relaxation moved far from the starting structure.", "Through its 3 to 6 Se, each Sn shares edges with 1 to 2 Sn and 0 to 1 Ge, and corners with 5 to 9 Sn (Sn–Se–Sn 78 to 171°) and 1 to 2 Ge. Through its 4 Se, Ge shares edges with 2 Sn, and corners with 6 Sn.", "No moments survive from a start with parallel spins.", "The band gap is indirect, from a point near k = (0.58, 0.04, −0.39) to a point near k = (0.25, 0, −0.25). At their nearest, the two edges' k-points lie 0.12 Å⁻¹ apart. The least direct gap lies at a point near k = (0.48, 0, −0.35). Here k is in the reciprocal axes of the conventional cell.", "At its size, the gap in r²SCAN+rVV10 is typically 20 to 40% too narrow, by our tests, and can be under half the real one."], "on_the_method": {"known_error": "On compounds with a large volume per atom in our tests, it missed measured formation enthalpies by 0.06 eV per atom and volumes by 1.7% on average. Its competing phases and elements may have used any of our builds. Put on one zero, their energies agreed within 0.13 meV per atom in nine of ten, but about one magnetic run in fifty ended in another state."}}, "run_times": {"relaxation_and_ground_state": ["The learned potential PET-MAD, first guess at the structure, which DFT may not use (22 atoms): 16 s on 4 vCPUs (AMD EPYC).", "r²SCAN+rVV10 single point, 4 runs (22 atoms): from 8 s (24 k-points) to 22 s (12 k-points, spin-polarised) on 16 vCPUs, summing to 68 s.", "r²SCAN+rVV10 relaxation, 3 runs (22 atoms): from 21 s (12 k-points, 9 steps) to 3.5 min (30 k-points, 15 steps) on 16 vCPUs, summing to 4.7 min.", "r²SCAN+rVV10 single point with band energies, 3 runs (22 atoms, 45 k-points): from 37 s (bands at 78 k-points) to 61 s (bands at 47 k-points) on 16 vCPUs, summing to 2.5 min.", "r²SCAN+rVV10+SOC single point with band energies (22 atoms, 24 k-points, bands at 13 k-points): 38 s on 16 vCPUs (AMD EPYC).", "Together these used 2.4 vCPU-hours."]}}